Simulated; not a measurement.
{"formula": "CaPtGe", "space_group": "P2_1/c", "property": "optical response and colour of a metal", "method": {"name": "r²SCAN", "program": "dft", "known_error": "In our tests on 21 metals, its reflectance near 633 nm missed the measured one by 4 percentage points in the median, but by 19 to 28 in copper, TiN and AuAl₂, and in an earlier test by 38 in VN."}, "notes": ["The spectrum is that of independent particles, without local fields or spin–orbit coupling. The free electrons' damping isn't calculated, but taken as 0.1 eV. The transitions between bands are smeared by 0.1 eV, and their lifetimes, which would smooth peaks and dips, are left out.", "A reflectance is a flat surface's at normal incidence, and the colour is that of its mirror reflection in daylight. They and ε are means over polarisations. The film is free-standing and has that mean ε, and the sunlight is AM1.5G. The sphere is far smaller than the wavelength, and a value for a range is a mean over photon energy.", "The lowest plasmon is taken as the first energy at which ε₁ rises through zero with an ε₂ under 2, or under 5 if that zero is sharp. The strongest peak of energy loss can lie far higher. Over 8 eV ε₁ often grazes zero, so the plasmon can be many eV wide, and another zero could have counted. Its energy hasn't been tested against measurement."], "structure": {"cell": {"a": 6.054, "b": 5.937, "c": 7.863, "beta": 118.13}, "sites": [["Ca", "4e", 0.2068, 0.132, 0.3871], ["Pt", "4e", 0.3781, 0.6015, 0.3096], ["Ge", "4e", 0.2277, 0.6261, 0.5507]], "relaxed_in": "r²SCAN", "starting_structure": "a calculated one from the Alexandria database"}, "values": {"unscreened_plasma_energy_of_free_electrons_eV": 2.7, "least_unscreened_plasma_energy_over_polarisations_eV": 2.08, "polarisation_of_plasmon_and_onset": "in the direction in which the crystal conducts best", "lowest_plasmon_eV": 13.71, "interband_onset_eV": null, "reflectance_percent": {"450 nm": 47, "550 nm": 49, "633 nm": 53, "650 nm": 54}, "permittivity_at_633_nm": {"ε1": -0.99, "ε2": 18}, "interband_ε2": {"0.5 eV": 19, "0.75 eV": 23, "1 eV": 27, "1.25 eV": 31, "1.5 eV": 28, "2 eV": 17, "3 eV": 11, "5 eV": 6.7}, "plasmonic_quality_−ε1/ε2_at_633_nm": 0.05, "colour_CIELAB": {"L*": 76, "a*": 2, "b*": 3, "C*": 3}, "sunlight_absorbed_by_an_opaque_piece_percent": 47, "daylight_through_a_10_nm_film_percent": 28, "width_of_hyperbolic_range_eV": 0.0, "absorption_of_a_small_sphere_in_water_um2_per_um3": {"400 to 700 nm": 19, "700 to 1350 nm": 4.4}, "mean_interband_ε2_from_800_to_2500_nm": 26}, "ground_state": {"method": "r²SCAN", "program": "dft", "energy_above_hull_meV_per_atom": 7, "magnetic_order": "none"}, "notes_on_the_results": {"notes": ["The free electrons' plasma energy is 2.70 eV (3.1 at 14° from a, 2.8 along b and 2.1 at 42° from c). The plasmon is given for light polarised in the direction in which the crystal conducts best. That polarisation's ε₁ first rises through zero at 0.50 eV, but with an ε₂ of 26 that is too damped to count as a plasmon. The lowest zero that is sharp, or has little loss, is the plasmon at 13.71 eV.", "Up to 8 eV, the mean ε₂ of the transitions between bands has a local peak of 31 at 1.2 eV. For light polarised in the direction in which the crystal conducts best, the ε₂ of the transitions between bands is already over 1 at 0.3 eV, the lowest energy that is looked at, so no onset is given. A clear window, in which it stays under 1 just above the plasmon, is looked for only where the plasmon lies under 5 eV.", "At 633 nm, by axis, ε is −4.4 + 16i at 11° from a, −2.2 + 19i along b and 3.6 + 19i at 39° from c. Depending on the polarisation, the reflectance runs from 51 to 55%, a contrast of 4 points.", "The absorption of a small sphere of it in water has no strong, clear peak between 0.5 and 5 eV, but rises to 63 μm² per μm³ by 5 eV. The sphere's plasmon needs ε₁ near −3.5 and a small ε₂.", "From 4.54 eV to 6.55 eV, ε₁ is negative for one polarisation and positive for another, and that is the widest of several such stretches. But to count as hyperbolic it has to be larger in size than ε₂ in both, and no such range is 0.05 eV wide. Within that stretch it comes nearest at 5.70 eV, where ε is −0.82 + 6.2i at 15° from c and 0.71 + 5.4i along b.", "The remaining notes are on the crystal's structure and ground state.", "The crystal lies 7 meV per atom above another structure of this formula, a measured one (COD 1527356) in space group Pnma."]}, "run_times": {"this_property": ["r²SCAN single point with independent-particle optics (12 atoms, 252 k-points, 198 bands, k·p interpolation between the k-points): 63 s on 16 vCPUs (Intel Xeon)."]}}